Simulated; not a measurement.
{"formula": "Ti3Ge", "space_group": "I-4", "property": "phonon-limited electrical resistivity", "method": {"name": "An attempt at harmonic phonons and their coupling to each spin's electrons by linear response in PBEsol, without spin–orbit coupling", "program": "dft", "known_error": "It leaves out magnons and disorder of the spins, and in our tests it gave 0.24 to 0.79 times the measured resistivities of seven magnets that are ordered at 300 K, and Fe's current a polarisation of 21%, against 77% measured in a film (arXiv:2412.20531)."}, "notes": ["It's in PBEsol since the DFT code's linear response in r²SCAN doesn't take magnets.", "The remaining notes are on the crystal's structure and ground state.", "A real form can lie above another if it is made at high pressure or temperature. DFT can also misrank two forms, as r²SCAN puts rutile above anatase, and hcp Co above bcc."], "caution": "The crystal's structure or ground state is in some doubt; see the notes after the results.", "structure": {"cell": {"a": 10.205, "c": 5.143}, "sites": [["Ti", "8g", 0.0281, 0.1449, 0.2312], ["Ti", "8g", 0.0833, 0.6073, 0.0357], ["Ti", "8g", 0.1843, 0.7172, 0.4933], ["Ge", "8g", 0.037, 0.2081, 0.7262]], "relaxed_in": "r²SCAN", "starting_structure": "a calculated one from the Materials Project"}, "values": {"resistivity_300K_microohm_cm": null}, "ground_state": {"method": "r²SCAN", "program": "dft", "energy_above_hull_meV_per_atom": 16, "magnetic_order": "antiferromagnetic", "kind_of_order_is_decided_in_this_method": false}, "notes_on_the_results": {"notes": ["No value is given. PBEsol loses its moments, so the response would be of another state than the ground state's. Either state may be the real one.", "The remaining notes are on the crystal's structure and ground state.", "Another structure of this formula, one built by analogy in space group P4_2/n, lies 10 meV per atom below the crystal.", "The magnetic order is undecided, since the lowest states are too close to rank with confidence. DFT often gives a metal weak moments that the real one lacks, so this one's may not be real."]}, "run_times": {"this_property": ["PBEsol single point, 2 runs (16 atoms): 37 s (45 k-points, spin-polarised) and 45 s (375 k-points) on 4 vCPUs (AMD EPYC).", "PBEsol single point (16 atoms, 375 k-points, spin-polarised): 50 s on 16 vCPUs (AMD EPYC).", "PBEsol relaxation (16 atoms, 160 k-points, 6 steps): 16 s on 16 vCPUs (AMD EPYC).", "Together these used 23 vCPU-minutes."]}}